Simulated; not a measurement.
{"formula": "BaFe4Ti2O11", "space_group": "C2/c", "property": "magnetic ground state among collinear orders", "method": {"name": "r²SCAN+U (U = 2.5 eV on Fe and 1.4 eV on Ti)", "program": "dft", "known_error": "On oxides and halides with a U in our tests, it told rightly whether a magnet has a net moment or is an antiferromagnet in 158 of 184, missed measured ordered moments by 0.3 μB on average, and gave an order to 10 of 11 that really have none. Its competing phases and elements may have used any of our builds. Put on one zero, their energies agreed within 0.13 meV per atom in nine of ten, but about one magnetic run in fifty ended in another state."}, "notes": ["The moments are spins alone, and a site's is that within a sphere whose radius is about 0.4 of its atom's shortest bond.", "A label such as Fe1 counts that element's sites, in the structure's order.", "In our tests on oxides, the gap in r²SCAN with a U missed measured ones by 0.5 eV on average, and was about as often too wide as too narrow."], "caution": "Some of these results are doubtful; see the notes after them.", "structure": {"cell": {"a": 5.91, "b": 10.23, "c": 13.242, "beta": 90.33}, "sites": [["Ba", "4e", 0, 0.8341, 0.25], ["Fe", "4a", 0, 0, 0], ["Fe", "4c", 0.25, 0.25, 0], ["Fe", "8f", 0.0055, 0.4987, 0.1401], ["Ti", "4d", 0.25, 0.25, 0.5], ["Ti", "4e", 0, 0.1674, 0.25], ["O", "4e", 0, 0.3467, 0.25], ["O", "8f", 0.0081, 0.1698, 0.4117], ["O", "8f", 0.0064, 0.3257, 0.5798], ["O", "8f", 0.2332, 0.4221, 0.7513], ["O", "8f", 0.241, 0.086, 0.9205], ["O", "8f", 0.2422, 0.0897, 0.5795]], "relaxed_in": "r²SCAN+U (U = 2.5 eV on Fe and 1.4 eV on Ti)", "starting_structure": "a calculated one from the Materials Project"}, "values": {"magnetic_order": "ferrimagnetic", "kind_of_order_is_decided_in_this_method": true, "net_moment_μB_per_formula_unit": 0.0, "site_moments_μB": {"Fe1": 3.93, "Fe2": 3.93, "Fe3": -3.88, "Ti1": -0.03, "Ti2": -0.06, "O1": -0.1, "O2": 0.18, "O4": -0.09, "O5": 0.06}, "list_of_orders": [{"order": "the ground state's order (spins opposed in none of the Fe3–Fe3 pairs at 2.89 Å, none of the Fe1–Fe2 pairs at 2.96 Å, all of the Fe2–Fe3 pairs at 3.49 Å and all of the Fe1–Fe3 pairs at 5.58 Å)", "energy_meV_per_magnetic_atom": -137}, {"order": "spins opposed in all of the Fe3–Fe3 pairs at 2.89 Å, none of the Fe1–Fe2 pairs at 2.96 Å, all of the Fe2–Fe3 pairs at 3.49 Å and none of the Fe1–Fe3 pairs at 5.58 Å", "energy_meV_per_magnetic_atom": -132}, {"order": "spins opposed in none of the Fe3–Fe3 pairs at 2.89 Å, half of the Fe1–Fe2 pairs at 2.96 Å, half of the Fe2–Fe3 pairs at 3.49 Å and all of the Fe1–Fe3 pairs at 5.58 Å", "energy_meV_per_magnetic_atom": -103}, {"order": "parallel spins", "energy_meV_per_magnetic_atom": 0}]}, "ground_state": {"method": "r²SCAN+U", "program": "dft", "energy_above_hull_meV_per_atom": 34}, "notes_on_the_results": {"notes": ["By their coarse meshes of k-points, the list's energies can be several meV off.", "Its opposed Fe moments are equal, as in an antiferromagnet, and it counts as ferrimagnetic only because no symmetry relates their sites. Spins are parallel out to 2.95 Å, and opposed in all of the Fe2–Fe3 pairs at 3.47 Å and in all of the Fe1–Fe3 pairs at 3.47 Å.", "This is the lowest state found from 50 collinear starts. The list's distances and energies, per Fe, are from rougher runs with fewer k-points, on the structure relaxed from parallel spins. With the two compared states relaxed and with the full k-points, this state lies 143 meV per Fe below parallel spins. The list leaves out further states, from −103 up."]}}